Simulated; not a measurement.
{"material": "Co(0001) on ScN(001) (rock salt structure)", "family": "metal films on covalent crystals", "design": {"metal": "Co(0001)", "substrate": "ScN(001)"}, "interface": "Co(0001) on ScN(001) (rock salt structure)", "metal_structure": "hcp", "model": "A clean film on a clean face, at 0 K. It is strained to a common cell with at least six of its atoms to a layer, and never to a smaller one or a multiple of that, even where the two lattices match, so it usually meets the face at many different sites. The work of adhesion is the work to part them, or twice the metal's surface energy if that is less. The contact angle follows from it by the Young–Dupré equation.", "method": "r²SCAN+rVV10 with PAW at 450 eV, in the DFT code. The learned potential PET-MAD searched for the face's reconstruction and the film's placing, and DFT relaxed the lowest that it found, with the ceramic's lower half held and the film's outer layers rigid. There is no dipole correction. Each material's crystal and surface energy, and an insulator's band edges, were calculated once beforehand, and aren't among this design's timed runs.", "check_against_measurements": {"summary": "This method failed its check. The work of adhesion was compared with published wetting, mostly read at second hand. Nearly all is of liquid drops, whose works were divided by 0.78, the median ratio of the liquids' measured tensions to the calculated surface energies. On 27 pairs, changes were 0.65 J/m² off, where 0.45 was allowed and predicting none gives 0.61, and the values were 0.7 J/m² too high on average, perhaps because the measured faces were oxidised. Changes of metal on one crystal were 0.44 off, against 0.70, and changes of crystal 0.92, against 0.36. The angle was not scored, and the height and the barrier are unchecked. Only six of the listed crystals were compared, and no film of Sb, Bi or a compound.", "properties": {}}, "warnings": ["A barrier below about 1 eV may be no barrier at all, since r²SCAN's Fermi level stops near its own conduction edge, which lies up to 0.8 eV below HSE06's.", "The pair was screened for reactions by a potential with no spin, which can miss this metal's."], "caution": "Some of these results are doubtful; see the notes after them.", "work_of_adhesion_J_per_m2": 1.8, "work_to_part_J_per_m2": 1.8, "work_to_part_before_sides_relax_J_per_m2": 2.39, "work_to_part_by_PET_MAD_J_per_m2": 2.07, "given_back_as_sides_relax_J_per_m2": {"film": 0.54, "ceramic": 0.05}, "contact_angle_degrees": 107, "metal_surface_energy_J_per_m2": 2.55, "ceramic_surface_energy_mean_of_both_faces_J_per_m2": 1.58, "first_layer_above_highest_ceramic_atom_angstrom": 2.25, "first_layer_to_nearest_ceramic_atom": {"Co–Sc": {"least_angstrom": 2.63, "mean_angstrom": 2.74, "film_atoms": 15, "film_atoms_near_the_least": 15, "near_means_within_angstrom": 0.35}, "Co–N": {"least_angstrom": 1.97, "mean_angstrom": 2.6, "film_atoms": 15, "film_atoms_near_the_least": 6, "near_means_within_angstrom": 0.35}}, "in_the_top_angstrom_of_a_cell_of_the_bare_face": "1 N and 1 Sc", "area_angstrom2": 80.6, "film_principal_strains": [0.0304, -0.0085], "angle_as_laid_between_film_shortest_in_plane_bond_and_face_shortest_repeat_degrees": 0.0, "k_mesh": [3, 3, 1], "electron_barrier_with_HSE06_edges_eV": -0.14, "ceramic_HSE06_gap_on_its_mesh_eV": 0.91, "barrier_range_over_the_middle_atoms_eV": 0.35, "barrier_definition": "The bulk's HSE06 conduction edge, lined up on the electrostatic potential at the slab's middle atoms, less the slab's r²SCAN+rVV10 Fermi level. The range is the span of those atoms' line-ups. That span is between single sites of a thin, relaxed slab, and isn't the mean's error. In 173 test designs the innermost atoms alone moved the mean by at most about 0.25 eV.", "bulk_HSE06_and_r2SCAN_edges_seconds_on_16_CPUs": 4, "crystals": ["ScN is indexed in Fm-3m, with a = 4.489 Å, as DFT relaxed it. It started from the Crystallography Open Database's entry 1539297, which PET-MAD relaxed first."], "structure_relaxed_by_PET_MAD": {"cell_angstrom": [[6.349, 6.349, 0.0], [-6.349, 6.349, 0.0], [0.0, 0.0, 25.712]], "elements": ["Sc", "Sc", "Sc", "Sc", "Sc", "Sc", "Sc", "Sc", "N", "N", "N", "N", "N", "N", "N", "N", "Sc", "Sc", "Sc", "Sc", "Sc", "Sc", "Sc", "Sc", "N", "N", "N", "N", "N", "N", "N", "N", "Sc", "Sc", "Sc", "Sc", "Sc", "Sc", "Sc", "Sc", "N", "N", "N", "N", "N", "N", "N", "N", "Sc", "Sc", "Sc", "Sc", "Sc", "Sc", "Sc", "Sc", "N", "N", "N", "N", "N", "N", "N", "N", "Co", "Co", "Co", "Co", "Co", "Co", "Co", "Co", "Co", "Co", "Co", "Co", "Co", "Co", "Co", "Co", "Co", "Co", "Co", "Co", "Co", "Co", "Co", "Co", "Co", "Co", "Co", "Co", "Co", "Co", "Co", "Co", "Co", "Co", "Co", "Co", "Co", "Co", "Co", "Co", "Co", "Co", "Co", "Co", "Co", "Co", "Co", "Co", "Co", "Co", "Co", "Co", "Co", "Co", "Co", "Co", "Co", "Co", "Co", "Co"], "positions_angstrom": [[-1.587, 4.761, 5.506], [-1.587, 7.936, 5.506], [-4.761, 7.936, 5.506], [1.587, 4.761, 5.506], [1.587, 7.936, 5.506], [-4.761, 4.761, 5.506], [-1.587, 11.11, 5.506], [-1.587, 1.587, 5.506], [-3.174, 3.175, 5.5], [-3.174, 6.349, 5.5], [-0.0, 0.0, 5.5], [-0.0, 3.175, 5.5], [-0.0, 6.349, 5.5], [-0.0, 9.523, 5.5], [3.174, 3.175, 5.5], [3.174, 6.349, 5.5], [-3.174, 3.174, 7.69], [-3.174, 6.349, 7.69], [0.0, 0.0, 7.69], [-0.0, 3.174, 7.69], [-0.0, 6.349, 7.69], [-0.0, 9.523, 7.69], [3.174, 3.174, 7.69], [3.174, 6.349, 7.69], [-1.587, 4.762, 7.69], [-1.587, 7.936, 7.69], [1.587, 1.587, 7.69], [1.587, 4.762, 7.69], [1.587, 7.936, 7.69], [-4.762, 4.762, 7.69], [4.762, 4.762, 7.69], [-1.587, 1.587, 7.69], [-1.594, 4.764, 9.923], [-1.591, 7.929, 9.948], [1.596, 1.576, 9.929], [1.594, 4.757, 9.938], [1.594, 7.947, 9.933], [-4.759, 4.763, 9.942], [4.758, 4.762, 9.814], [-1.595, 1.595, 9.944], [-3.176, 3.178, 9.925], [-3.173, 6.349, 9.924], [-0.037, -0.02, 9.93], [0.018, 3.176, 9.904], [0.024, 6.345, 9.915], [-0.035, 9.546, 9.932], [3.194, 3.198, 9.985], [3.188, 6.324, 9.995], [-3.16, 3.19, 12.182], [-3.158, 6.337, 12.183], [-6.32, 6.395, 12.12], [-0.01, 3.175, 12.078], [-0.002, 6.338, 12.094], [0.03, 9.485, 12.122], [-3.22, 9.463, 12.219], [3.129, 6.411, 12.228], [-1.548, 4.766, 12.13], [-1.557, 7.889, 12.157], [1.575, 1.533, 12.124], [1.576, 4.728, 12.319], [1.574, 7.993, 12.139], [-4.819, 4.768, 12.124], [4.707, 4.785, 12.929], [-1.57, 1.638, 12.156], [-1.132, 2.109, 14.152], [-1.189, 4.793, 14.117], [-3.151, 6.136, 14.638], [-5.092, 7.544, 14.117], [1.157, 6.023, 14.399], [-1.12, 7.48, 14.151], [-3.098, 8.634, 14.591], [1.212, 3.701, 14.273], [3.249, 7.32, 14.594], [1.252, 8.427, 14.135], [-0.995, 9.939, 14.391], [3.351, 4.811, 14.415], [3.199, 9.824, 14.634], [1.323, 11.144, 14.104], [-0.992, 12.354, 14.399], [0.472, 2.3, 16.143], [0.43, 4.789, 16.25], [-1.565, 6.08, 16.251], [-3.813, 7.389, 16.367], [2.577, 6.032, 16.345], [0.467, 7.34, 16.184], [-1.573, 8.616, 16.298], [-3.785, 9.927, 16.325], [4.784, 7.348, 16.296], [2.543, 8.581, 16.37], [0.525, 9.871, 16.18], [-1.614, 11.153, 16.369], [-1.57, 3.525, 16.253], [-3.802, 4.807, 16.354], [0.529, 12.448, 16.174], [-0.948, 2.266, 18.208], [-0.948, 4.806, 18.208], [-3.065, 6.075, 18.208], [-5.181, 7.345, 18.208], [1.168, 6.075, 18.208], [-0.948, 7.345, 18.208], [-3.065, 8.615, 18.208], [1.168, 3.536, 18.208], [3.284, 7.345, 18.208], [1.168, 8.615, 18.208], [-0.948, 9.885, 18.208], [3.284, 4.806, 18.208], [3.284, 9.885, 18.208], [1.168, 11.154, 18.208], [-0.948, 12.424, 18.208], [0.462, 2.266, 20.212], [0.462, 4.806, 20.212], [-1.654, 6.075, 20.212], [-3.77, 7.345, 20.212], [2.579, 6.075, 20.212], [0.462, 7.345, 20.212], [-1.654, 8.615, 20.212], [-3.77, 9.885, 20.212], [4.695, 7.345, 20.212], [2.579, 8.615, 20.212], [0.462, 9.885, 20.212], [-1.654, 11.154, 20.212], [-1.654, 3.536, 20.212], [-3.77, 4.806, 20.212], [0.462, 12.424, 20.212]]}, "structure_relaxed_by_DFT": {"cell_angstrom": [[6.349, 6.349, 0.0], [-6.349, 6.349, 0.0], [0.0, 0.0, 25.712]], "elements": ["Sc", "Sc", "Sc", "Sc", "Sc", "Sc", "Sc", "Sc", "N", "N", "N", "N", "N", "N", "N", "N", "Sc", "Sc", "Sc", "Sc", "Sc", "Sc", "Sc", "Sc", "N", "N", "N", "N", "N", "N", "N", "N", "Sc", "Sc", "Sc", "Sc", "Sc", "Sc", "Sc", "Sc", "N", "N", "N", "N", "N", "N", "N", "N", "Sc", "Sc", "Sc", "Sc", "Sc", "Sc", "Sc", "Sc", "N", "N", "N", "N", "N", "N", "N", "N", "Co", "Co", "Co", "Co", "Co", "Co", "Co", "Co", "Co", "Co", "Co", "Co", "Co", "Co", "Co", "Co", "Co", "Co", "Co", "Co", "Co", "Co", "Co", "Co", "Co", "Co", "Co", "Co", "Co", "Co", "Co", "Co", "Co", "Co", "Co", "Co", "Co", "Co", "Co", "Co", "Co", "Co", "Co", "Co", "Co", "Co", "Co", "Co", "Co", "Co", "Co", "Co", "Co", "Co", "Co", "Co", "Co", "Co", "Co", "Co"], "positions_angstrom": [[-1.587, 4.761, 5.506], [-1.587, 7.936, 5.506], [-4.761, 7.936, 5.506], [1.587, 4.761, 5.506], [1.587, 7.936, 5.506], [-4.761, 4.761, 5.506], [-1.587, 11.11, 5.506], [-1.587, 1.587, 5.506], [-3.174, 3.175, 5.5], [-3.174, 6.349, 5.5], [-0.0, 0.0, 5.5], [-0.0, 3.175, 5.5], [-0.0, 6.349, 5.5], [-0.0, 9.523, 5.5], [3.174, 3.175, 5.5], [3.174, 6.349, 5.5], [-3.174, 3.174, 7.69], [-3.174, 6.349, 7.69], [0.0, 0.0, 7.69], [0.0, 3.174, 7.69], [0.0, 6.349, 7.69], [0.0, 9.523, 7.69], [3.174, 3.174, 7.69], [3.174, 6.349, 7.69], [-1.587, 4.762, 7.69], [-1.587, 7.936, 7.69], [1.587, 1.587, 7.69], [1.587, 4.762, 7.69], [1.587, 7.936, 7.69], [-4.762, 4.762, 7.69], [4.762, 4.762, 7.69], [-1.587, 1.587, 7.69], [-1.589, 4.761, 9.932], [-1.592, 7.927, 9.93], [1.595, 1.579, 9.935], [1.593, 4.758, 9.915], [1.595, 7.946, 9.934], [-4.754, 4.761, 9.936], [4.75, 4.759, 9.926], [-1.593, 1.597, 9.927], [-3.17, 3.179, 9.952], [-3.17, 6.345, 9.953], [-0.013, -0.002, 9.932], [0.01, 3.176, 9.932], [0.012, 6.345, 9.932], [-0.011, 9.525, 9.93], [3.172, 3.174, 9.972], [3.171, 6.348, 9.973], [-3.155, 3.17, 12.183], [-3.156, 6.348, 12.175], [-6.37, 6.36, 12.09], [0.01, 3.167, 12.102], [0.016, 6.355, 12.098], [-0.013, 9.51, 12.092], [-3.176, 9.516, 12.189], [3.167, 6.354, 12.178], [-1.536, 4.765, 12.158], [-1.563, 7.896, 12.17], [1.571, 1.542, 12.152], [1.589, 4.756, 12.238], [1.576, 7.982, 12.154], [-4.8, 4.765, 12.139], [4.728, 4.76, 12.201], [-1.575, 1.624, 12.173], [-1.065, 2.098, 14.339], [-1.259, 4.787, 14.172], [-3.18, 6.082, 14.79], [-5.056, 7.561, 14.174], [1.139, 5.968, 14.575], [-1.113, 7.519, 14.275], [-3.067, 8.625, 14.756], [1.168, 3.673, 14.532], [3.312, 7.326, 14.732], [1.289, 8.38, 14.206], [-0.866, 9.954, 14.596], [3.387, 4.805, 14.632], [3.174, 9.871, 14.793], [1.322, 11.133, 14.096], [-0.847, 12.362, 14.626], [0.61, 2.233, 16.368], [0.533, 4.797, 16.491], [-1.449, 6.11, 16.374], [-3.642, 7.39, 16.601], [2.682, 6.035, 16.539], [0.599, 7.377, 16.38], [-1.445, 8.623, 16.503], [-3.67, 9.932, 16.542], [4.899, 7.335, 16.514], [2.699, 8.552, 16.591], [0.704, 9.894, 16.332], [-1.483, 11.15, 16.542], [-1.45, 3.498, 16.395], [-3.593, 4.803, 16.632], [0.71, 12.413, 16.344], [-0.93, 2.263, 18.519], [-0.93, 4.802, 18.519], [-3.046, 6.072, 18.519], [-5.162, 7.342, 18.519], [1.186, 6.072, 18.519], [-0.93, 7.342, 18.519], [-3.046, 8.612, 18.519], [1.186, 3.533, 18.519], [3.303, 7.342, 18.519], [1.186, 8.612, 18.519], [-0.93, 9.881, 18.519], [3.303, 4.802, 18.519], [3.303, 9.881, 18.519], [1.186, 11.151, 18.519], [-0.93, 12.421, 18.519], [0.481, 2.263, 20.523], [0.481, 4.802, 20.523], [-1.635, 6.072, 20.523], [-3.751, 7.342, 20.523], [2.597, 6.072, 20.523], [0.481, 7.342, 20.523], [-1.635, 8.612, 20.523], [-3.751, 9.881, 20.523], [4.714, 7.342, 20.523], [2.597, 8.612, 20.523], [0.481, 9.881, 20.523], [-1.635, 11.151, 20.523], [-1.635, 3.532, 20.523], [-3.751, 4.802, 20.523], [0.481, 12.421, 20.523]]}, "notes_on_the_results": {"known_limit": "The size of a negative barrier is unsure. Such a value says only that this method finds no barrier, with r²SCAN+rVV10's Fermi level above even HSE06's bulk conduction edge. Electrons can then enter the ceramic and bend its bands over 1 to 3 nm, so the value depends on the depth at which it's read, which here is the middle of a thin slab. On TiO₂ and titanates, and less so on NaTaO₃ and WO₃, a negative value may come more from the line-up than from bending, as it depends on which atoms place the edge. Which atoms place the edge correctly wasn't established.", "warnings": ["With so narrow a gap in HSE06, the slab probably has next to none in r²SCAN, so the barrier means little."]}, "run_times": ["search of a film's placings with PET-MAD (124 atoms): 157 s on 16 vCPUs (AMD EPYC).", "r²SCAN+rVV10 relaxation of a slab (124 atoms): 1,172 s on 60 vCPUs (Intel Xeon).", "r²SCAN+rVV10 relaxation of a slab, 4 runs (60 to 64 atoms): 54 to 2,460 s each on 16 vCPUs (AMD EPYC, Intel Xeon).", "r²SCAN+rVV10 levels of a slab (124 atoms): 123 s on 60 vCPUs (Intel Xeon)."]}